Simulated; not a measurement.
{"formula": "Cu3VTe4", "space_group": "P-43m", "property": "vacancy", "of": {"defect": "Te vacancy", "charge": 0}, "method": {"name": "r²SCAN+rVV10 supercell, relaxed in a fixed cell", "program": "dft", "known_error": "In 25 pure metals the vacancy's energy was 0.3 eV from the measured one on average and up to 1.1 eV off, and five vacancies other than O's in compounds with a gap were 0.2 to 1.1 eV too low; no alloy or metallic compound was checked, and of magnetic compounds only two oxides, whose O vacancies were 0.3 and 0.9 eV too high."}, "notes": ["It is in a supercell of 64 atoms that repeats every 11.7 Å.", "In the compound the chemical potential of Te is at most its element's, and wherever it is lower, the vacancy costs less by as much.", "Only the neutral defect was calculated, though in a crystal with a gap a charged one may cost less.", "The values leave out spin–orbit coupling.", "The remaining notes are on the crystal's structure and ground state.", "r²SCAN+rVV10 puts Cu's and Ag's filled d levels too high, so such a compound's gap is typically 0.6 to 1.1 eV too narrow, and can close."], "structure": {"cell": {"a": 5.846}, "sites": [["Cu", "3c", 0, 0.5, 0.5], ["V", "1b", 0.5, 0.5, 0.5], ["Te", "4e", 0.2467, 0.2467, 0.2467]], "relaxed_in": "r²SCAN+rVV10", "starting_structure": "a calculated one from the Materials Project"}, "values": {"formation_energy_with_its_atom_put_in_its_element_eV": 3.5, "the_same_with_no_atom_moved_eV": 3.74, "element_as": "trigonal Te (space group P3_121)", "change_of_net_moment_muB": 0.0}, "ground_state": {"method": "r²SCAN+rVV10", "program": "dft", "energy_above_hull_meV_per_atom": 0, "magnetic_order": "none"}, "notes_on_the_results": {"notes": ["Relaxing moves the nearest atoms: 3 Cu by 0.70 Å inwards; 1 V by 0.25 Å outwards. The distances that shorten by 0.4 Å or more, to under 3.6 Å, are 3 Cu–Cu from 4.13 to 2.83 Å.", "The crystal's gap in r²SCAN+rVV10 is 0.73 eV, and the vacancy leaves no level deep in it, and no free electrons or holes. Its filled levels lie in the valence band or near it, so any electrons that it frees lie that low, which doesn't rule out a deep donor.", "A learned potential (PET-OMat) gave DFT its first guess, and found no other low minimum by pushing the atoms around this vacancy. From the undistorted crystal, DFT reached the same energy."]}, "run_times": {"this_property": ["The learned potential PET-OMat, relaxations of a supercell with a vacancy (63 atoms, 1 defect position): 57 s on 16 vCPUs (AMD EPYC).", "r²SCAN+rVV10 relaxation in a fixed cell, 3 runs (2×2×2 k-mesh): from 40 s (63 atoms, 5 steps) to 82 s (63 atoms, 12 steps) on 16 vCPUs (AMD EPYC), summing to 2.7 min.", "r²SCAN+rVV10 single point, 6 runs (63 atoms): from 25 s (2×2×2 k-mesh) to 81 s (2×2×2 k-mesh, spin-polarised) on 16 vCPUs (AMD EPYC), summing to 6.0 min.", "r²SCAN+rVV10 single point (8 atoms, 4×4×4 k-mesh): 3 s on 4 vCPUs (AMD EPYC 9R45).", "Together these used 2.6 vCPU-hours.", "Its runs, timed or not, include those on the perfect crystal, but not any shared ones behind its element's energy."]}}